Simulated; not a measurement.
{"formula": "Ca(OH)Cl", "space_group": "P6_3mc", "property": "point defect", "of": {"defect": "La on Ca's site"}, "method": {"name": "r²SCAN supercell at one k-point, searched from several starting structures in PBEsol, corrected for its size, and set against HSE06's band edges", "program": "VASP 6.6.1, with our DFT code for the band edges and the permittivity, and pydefect 0.10.1 for the correction"}, "notes": ["Charges from +1 to −3 were calculated, in a supercell of 56 atoms whose images lie 10.2 Å apart. There, at one mean-value k-point, away from Γ, VASP relaxed 23 defect structures with PBEsol, and then, with r²SCAN, the best at each charge that the defect held. A relaxation stops, often at its first step in the second functional, once it is predicted to gain under 4 meV more in the first or 8 meV in the second, and that gain is counted. One that runs out of steps may have up to 50 meV left. The size correction (after Kumagai and Oba) uses a static permittivity of 6.2 to 7.0 by axis.", "This La has its usual valence at a charge of +1, so at −3 the last electrons may be trapped on the host's atoms beside it. Only the nearest neighbours are listed, so longer bonds may be left out.", "The remaining notes are on the crystal's structure and ground state.", "The gap in r²SCAN is typically 20 to 30% too narrow, by our tests."], "caution": "Some of these results are doubtful; see the notes after them.", "values": {"stable_charges": null, "transition_levels": null, "formation_energy_with_fermi_level_at_valence_band_top_eV": null, "formation_energy_with_fermi_level_in_mid_gap_eV": null}, "structure": {"cell": {"a": 3.866, "c": 9.81}, "sites": [["Ca", "2b", "1/3", "2/3", 0], ["O", "2a", 0, 0, 0.0667], ["H", "2a", 0, 0, 0.1652], ["Cl", "2b", "1/3", "2/3", 0.3164]], "relaxed_in": "r²SCAN", "starting_structure": "a calculated one from the Materials Project"}, "ground_state": {"method": "r²SCAN", "program": "our DFT code", "energy_above_hull_meV_per_atom": 0, "magnetic_order": "none"}, "notes_on_the_results": {"notes": ["The band edges are HSE06's, by our DFT code, 6.9 eV apart. Aligned by the mean electrostatic potential, HSE06's valence-band top lies 0.62 eV below r²SCAN's, and its conduction-band bottom 0.17 eV above r²SCAN's, whose gap is 6.11 eV with the supercell's settings. Unless it is said below, a deep level stays put while those edges move, so its depth changes by that edge's shift.", "The defect's levels aren't settled, since at a charge of −1 the whole cell rearranged. Started from the same rearrangement, the perfect supercell gains nothing that matters in PBEsol, so the rearrangement is the defect's own, and reaches too far for this cell.", "The study goes on without counting those runs of the defect, so none of the numbers below is settled. As the Fermi level rises through the gap, the defect's charge goes from +1 to −3. (+1/−3) lies 5.75 eV above the valence-band top and 1.14 eV below the conduction-band bottom. It takes more than one electron at once (negative U), and there the charge 0 lies 0.13 eV higher, −1 lies 1.14 eV higher and −2 lies 0.65 eV higher. A missing state could only deepen the donor level.", "At a charge of +1, it has 3 O at 2.37 Å, 3 H at 2.86 Å and 4 Cl at 2.93 Å, where Ca had 3 O at 2.33 Å, 3 H at 2.76 Å and 4 Cl at 2.87 to 3.10 Å. At a charge of −3, it has 3 O at 2.16 to 2.57 Å, 1 H at 2.34 Å and 1 Cl at 3.00 Å, where Ca had 3 O at 2.33 Å, 3 H at 2.76 Å and 4 Cl at 2.87 to 3.10 Å (of which 2 H are now 3.02 to 4.64 Å away and 3 Cl are now 3.08 to 3.31 Å away), and lies 0.3 Å off the site, and 2 H atoms have moved 2.2 to 2.3 Å off their sites.", "Formation energy, not settled: 0.95 eV with the Fermi level in mid-gap (−2.50 eV at the valence-band top and −0.18 eV at the conduction-band bottom), under the conditions of growth that favour the defect most, with chemical potentials, counted from the elements at 0 K, of −7.05 eV for La and −5.21 eV for Ca, in equilibrium with H₂ gas at 1000 K and 1 bar and solid LaOCl from the Materials Project. Where the energy is below zero, the defect would form until it had moved the Fermi level.", "At a charge of 0 the defect can capture a hole from the valence-band top, which frees 5.88 eV. Its luminescence isn't settled, since its levels aren't, so these numbers are only for information. The atoms then move, by 3.6 amu^½ Å in mass-weighted distance, and give 1.15 eV to phonons, so the emission peaks at 4.74 eV. Of that relaxation, 0.42 eV is the correction for the cell's size, mostly for the ions' polarisation beyond it. The motion and its forces are only those within the cell. By the forces that set off that motion, the phonons' mean energy is 46 meV, and so the Huang–Rhys factor is 25. That makes the band 0.54 eV wide at half its height in the cold, and 0.64 eV at 300 K. The two states' parabolas cross 4.9 eV up, which is the classical barrier to capture without light. Any error in HSE06's gap passes into these energies. This capture is at the level (+1/0), 5.88 eV above the valence-band top and 1.01 eV below the conduction-band bottom. That isn't among the levels above, since the state at a charge of 0 misses being stable by 0.13 eV where it comes nearest. In that state, with one unpaired electron and 64% of the atoms' spin on one La, it has 3 O at 2.43 to 2.46 Å, 3 H at 2.88 to 2.95 Å and 4 Cl at 2.95 to 3.03 Å, where Ca had 3 O at 2.33 Å, 3 H at 2.76 Å and 4 Cl at 2.87 to 3.10 Å.", "At a charge of −1 and −3 at least one starting structure didn't settle, or rearranged the whole cell, and is left out. Where La has a partly filled d or f shell, its levels are less sure, since r²SCAN misplaces such a shell.", "These further numbers aren't settled. Another state at a charge of −1 isn't counted, since the whole cell rearranged. If it is counted, then by r²SCAN's own states, at +1, 0, −1, −2 and −3, (+1/−1) lies 1.86 eV below the conduction-band bottom, and (−1/−3) lies 0.43 eV below the conduction-band bottom."], "on_the_method": {"known_error": "Twenty donors' levels were 0.15 eV from measured ones on average, but the seven deeper than 0.1 eV were 0.4 off and the worst 1.4; formation energies were 0.5 eV off for Schottky and Frenkel pairs, nearly all in halides, and a like calculation of neutral oxygen vacancies was 0.8 eV off."}}, "run_times": {"this_property": ["Our DFT code, r²SCAN single point (8 atoms, 108 k-points): 7 s on 4 vCPUs (Intel Xeon).", "Our DFT code, HSE06 single point with band energies (8 atoms, 50 k-points, bands at 1 k-point): 7 s on 16 vCPUs (AMD EPYC).", "Our DFT code, r²SCAN single point with band energies (8 atoms, 192 k-points, bands at 4 k-points): 8 s on 4 vCPUs (Intel Xeon).", "Our DFT code, r²SCAN DFPT Γ-point phonons, permittivity and Born charges with their ground state (8 atoms, 108 k-points, further k-points of its own for the field's response): 23 s on 4 vCPUs (AMD EPYC).", "pydefect, finite-size charge corrections, 27 runs: 1 to 4 s each on 4 vCPUs, summing to 44 s.", "Its runs, timed or not, include those on the perfect crystal, and any on an element, but not those behind its hull of competing phases."]}}